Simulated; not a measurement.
{"formula": "InRh4Te8", "space_group": "F-43m", "property": "optical response and colour of a metal", "method": {"name": "r²SCAN+rVV10", "program": "dft", "known_error": "In our tests on 21 metals, its reflectance near 633 nm missed the measured one by 4 percentage points in the median, but by 19 to 28 in copper, TiN and AuAl₂, and in an earlier test by 38 in VN."}, "notes": ["The spectrum is that of independent particles, without local fields or spin–orbit coupling. The free electrons' damping isn't calculated, but taken as 0.1 eV. The transitions between bands are smeared by 0.1 eV, and their lifetimes, which would smooth peaks and dips, are left out.", "A reflectance is a flat surface's at normal incidence, and the colour is that of its mirror reflection in daylight. They and ε are means over polarisations. The film is free-standing and has that mean ε, and the sunlight is AM1.5G. The sphere is far smaller than the wavelength, and a value for a range is a mean over photon energy. The dip is the lowest clear local minimum from 390 to 750 nm, and its place is only rough.", "The lowest plasmon is taken as the first energy at which ε₁ rises through zero with an ε₂ under 2, or under 5 if that zero is sharp. The strongest peak of energy loss can lie far higher. Over 8 eV ε₁ often grazes zero, so the plasmon can be many eV wide, and another zero could have counted. Its energy hasn't been tested against measurement."], "caution": "The crystal's structure or ground state is in some doubt; see the notes after the results.", "values": {"unscreened_plasma_energy_of_free_electrons_eV": 1.49, "lowest_plasmon_eV": 17.49, "interband_onset_eV": null, "reflectance_percent": {"450 nm": 43, "550 nm": 45, "633 nm": 42, "650 nm": 41}, "permittivity_at_633_nm": {"ε1": 8.8, "ε2": 14}, "dip_in_reflectance": {"wavelength_nm": 690, "reflectance_percent": 40}, "interband_ε2": {"0.5 eV": 10, "0.75 eV": 25, "1 eV": 14, "1.25 eV": 19, "1.5 eV": 18, "2 eV": 15, "3 eV": 10, "5 eV": 6.6}, "colour_CIELAB": {"L*": 72, "a*": -1, "b*": 1, "C*": 2}, "sunlight_absorbed_by_an_opaque_piece_percent": 55, "daylight_through_a_10_nm_film_percent": 30, "absorption_of_a_small_sphere_in_water_um2_per_um3": {"400 to 700 nm": 15, "700 to 1350 nm": 5.3}, "mean_interband_ε2_from_800_to_2500_nm": 18}, "structure": {"cell": {"a": 11.302}, "sites": [["In", "4a", 0, 0, 0], ["Rh", "16e", 0.3781, 0.3781, 0.3781], ["Te", "16e", 0.1419, 0.1419, 0.1419], ["Te", "16e", 0.6104, 0.6104, 0.6104]], "relaxed_in": "r²SCAN+rVV10", "starting_structure": "a calculated one from the Alexandria database"}, "ground_state": {"method": "r²SCAN+rVV10", "program": "dft", "energy_above_hull_meV_per_atom": 75, "magnetic_order": "none"}, "notes_on_the_results": {"notes": ["The mean ε₁ first rises through zero at 0.26 eV, but with an ε₂ of 20 that is too damped to count as a plasmon. The lowest zero that is sharp, or has little loss, is the plasmon at 17.49 eV.", "Up to 8 eV, the mean ε₂ of the transitions between bands has local peaks of 26 at 0.8 eV, 19 at 1.3 eV and 15 at 2.2 eV. It is already over 1 at 0.3 eV, the lowest energy that is looked at, so no onset is given. A clear window, in which it stays under 1 just above the plasmon, is looked for only where the plasmon lies under 5 eV.", "The absorption of a small sphere of it in water has no strong, clear peak between 0.5 and 5 eV, but rises to 65 μm² per μm³ by 5 eV. The sphere's plasmon needs ε₁ near −3.5 and a small ε₂.", "The remaining notes are on the crystal's structure and ground state.", "Spin–orbit coupling takes the ground state's density of states at the Fermi level from 0.50 to 0.34 per eV per atom. So large a change may come from a sharp peak, and is then unreliable."]}, "run_times": {"this_property": ["r²SCAN+rVV10 single point with independent-particle optics (13 atoms, 6×6×6 k-mesh, 224 bands, k·p interpolation between the k-points): 2.8 min on 4 vCPUs (Intel Xeon)."]}}